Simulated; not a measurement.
{"what": "Modifying a surface, as before an etch: O replaced by 2 F, on bare rutile GeO₂(110)", "coverage": "1 exchange in the cell, which is 0.9 per nm², or 1/6 for each (1×1) cell of the unreconstructed face", "series": "The coverage changes, through 1, 2, 3, 4, 6 and 9 in the cell.", "method": "Plane-wave PAW DFT in our DFT code, with a smooth cutoff centred on 570 eV, a Γ-centred 2×2 mesh, a dipole correction, and Gaussian smearing of 0.02 eV, extrapolated to zero. Slabs and gases were relaxed in r²SCAN+rVV10. RPBE, rev-vdW-DF2 and HSE06 are single points on the r²SCAN+rVV10 structures and lattice, and of those only rev-vdW-DF2 has dispersion. The cell keeps the untreated lattice, so a modified layer can be strained. Energies have no zero-point, thermal or spin–orbit terms, and none is a barrier. Each slab's energy had a search for lower electronic states, spin-polarised ones included (a lighter one in HSE06). Each gas is the lowest of a few shapes, in each functional's own lowest spin, which needn't be the measured ground state.", "starting_surface": "Ge₄₈O₉₆, over 107.1 Å². The slab was cut from the bulk crystal, with 4 trilayers, of which the lowest 2 are held. Its back is bare and relaxed. Binding on this face changes with the number of layers. On the bare slab, split water is bound about 0.1 eV (7%) more weakly than with five or six.", "search": "Basin hopping with short anneals, on the learned potentials PET-MAD-XS and PET-MAD-S (1.6), which have no spin, tried 5,534 structures, with the added atoms on the surface, in its bonds and beneath it. The lowest structures with other added elements were also tried here, first on a learned potential. The surface's own atoms could move, but none was added or lost beyond the exchange, which fixes only the net composition. A structure didn't count if a molecule had come off, if two like added atoms had bonded, if one lay among the held atoms, or if it stood over 6 Å above the starting top. DFT calculated 5 of them and relaxed 1, with PET-MAD-S choosing the optimiser's steps. The lowest in this cell needn't be the real surface's form, nor one that it can reach.", "known_errors": "This surface's values haven't been checked against measurements. On elemental metals, r²SCAN+rVV10 overbound 14 measured adatoms by a mean 12% of their bonds (0.41 eV), and RPBE erred by 5%. Against nine measured enthalpies of reactions among main-group gases, the bare electronic energies were off by a mean 2% (0.16 eV) in r²SCAN+rVV10, 8% in RPBE, 5% in rev-vdW-DF2 and 2% in HSE06. Against four of tungsten's fluorides, which also lack spin–orbit coupling, r²SCAN+rVV10 overbound by a mean 7% (0.9 eV). Removal energies haven't been checked against measurements, and aren't etch rates. They can jump by several eV between coverages, with how well the hole heals. Of about 1,600 whose remaining atoms another calculation also reached, a fifth were over 10% lower with the rest in its lowest known form. RPBE's removal energies can be far below the others'. In one test each on Si, TiN and HfO₂, relaxing the slabs in RPBE at its own volume raised them by 1, 5 and 19% (up to 0.65 eV), which closed under a fifth of that difference. A second search, twice as hard and from another seed, ended over 0.05 eV a cell above or below the first in 3 of 78 plain overlayers, and in 33 of 76 rebuilt layers. Those 33 differed by a median 3% of the mean reaction energy (0.04 eV), and four by over 10%. On the same structures and one k-point, VASP differed from our DFT code by a mean 0.7% in both 173 reaction energies (0.01 eV) and 100 removal energies (0.03 eV).", "lowest_structure_in_r²SCAN+rVV10": "The added atoms lie on the surface, and break none of its back bonds.", "reaction_energies_eV (negative is downhill)": [{"reaction": "O(surface) + 2 HF(g) → 2 F(surface) + H₂O(g)", "mean_from_the_starting_surface": {"r²SCAN+rVV10": -1.68, "RPBE": -1.01, "rev-vdW-DF2": -1.34, "HSE06": -1.38}, "methods_on_its_sign": "they agree"}, {"reaction": "O(surface) + F₂(g) → 2 F(surface) + 1/2 O₂(g)", "mean_from_the_starting_surface": {"r²SCAN+rVV10": -4.82, "RPBE": -4.05, "rev-vdW-DF2": -4.34, "HSE06": -4.58}, "methods_on_its_sign": "they agree"}], "the_modified_layer": {"about": "All in r²SCAN+rVV10, as means over each group. For the surface's own atoms, two numbers are the values before and after the modification. Bonds are judged by distance. A back bond joins two of the starting surface's atoms, other than H and terminal groups, and counts as broken once it's 25% longer or another atom has gone into it. ICOHP (more negative for a stronger covalent bond, and not a bond energy) and the bond order ICOBI come from our DFT code's own, still provisional projection, and compare only between bonds of the same elements. Bader's charges are left out where their basins are in doubt. Löwdin's depend on the projection, and show only trends.", "added_atoms": [{"atoms": "1 F, bonded to 2 Ge", "height_over_those_Å": 1.2, "Bader_charge_e": -0.73, "Löwdin_charge_e": -0.42, "F–Ge": {"length_Å": 1.941, "ICOHP_eV": -4.32, "ICOBI": 0.36}}, {"atoms": "1 F, bonded to 1 Ge", "height_over_those_Å": 1.73, "Bader_charge_e": -0.72, "Löwdin_charge_e": -0.49, "F–Ge": {"length_Å": 1.731, "ICOHP_eV": -7.49, "ICOBI": 0.63}}], "lowest_and_highest_added_atom_over_the_starting_top_Å": [-0.03, 0.57], "mean_distance_to_the_nearest_like_added_atom_Å": {"F": 3.05}, "the_surface's_atoms": [{"atoms": "3 Ge, bonded to 1 F of the added atoms", "rise_Å": 0.0, "Bader_charge_e": [2.54, 2.61], "change_of_Löwdin_charge_e": 0.05, "back_bonds_an_atom": {"before": 5.7, "kept": 5.0, "lost_in_the_exchange": 0.7}, "kept_back_bonds": {"to": "O", "length_Å": [1.907, 1.894], "ICOHP_eV": [-5.55, -5.73], "ICOBI": [0.529, 0.532]}}], "broken_back_bonds_in_the_cell": 0}, "levels_eV": {"about": "The edges are the highest filled and lowest empty levels on the mesh, from the vacuum over the top face. The whole slab's are often states of its untreated back, so the upper half's take only levels with a third or more of their weight above about the starting slab's middle, and can jump by 1 eV or more as a level crosses that share. They are a thin slab's, which may be surface states, and aren't the bulk's ionisation energy or electron affinity.", "edges": {"r²SCAN+rVV10": {"before": {"whole_slab": [-8.27, -5.98], "upper_half": [-8.28, -5.98]}, "after": {"whole_slab": [-8.5, -6.17], "upper_half": [-8.51, -6.17]}}, "HSE06": {"before": {"whole_slab": [-9.12, -5.65], "upper_half": [-9.13, -5.65]}, "after": {"whole_slab": [-9.36, -5.85], "upper_half": [-9.4, -5.85]}}}, "rise_of_the_vacuum_level_over_the_held_atoms'_potential": {"r²SCAN+rVV10": 0.24, "RPBE": 0.24, "rev-vdW-DF2": 0.23, "HSE06": 0.25}}, "other_structures": {"others_that_r²SCAN+rVV10_relaxed_to_within_0.01_to_0.2_eV_a_cell": 0}, "structure": {"about": "Relaxed in r²SCAN+rVV10, in Cartesian Å, and without its 102 deepest atoms.", "cell": [[10.619, 0.0, 0.0], [3.333, 10.083, 0.0], [0.0, 0.0, 31.0]], "added": ["F 5.20 7.50 14.50", "F 6.95 5.07 13.90"], "others": ["O 11.63 8.42 13.94", "O 2.31 1.68 13.94", "O 3.35 10.06 13.92", "O 9.29 6.71 13.89", "O 4.67 3.36 13.89", "Ge 3.46 2.50 12.87", "Ge 10.49 7.58 12.87", "Ge 1.18 0.81 12.86", "Ge 12.81 9.21 12.86", "O 8.30 0.76 12.79", "O 10.62 2.44 12.79", "O 9.24 4.32 12.77", "O 6.95 2.66 12.77", "Ge 5.16 7.56 12.77", "O 11.60 5.97 12.77", "O 4.64 0.94 12.77", "O 2.34 4.10 12.76", "O 9.33 9.15 12.76", "Ge 8.20 5.95 12.70", "Ge 5.72 4.16 12.70", "O 3.27 7.62 12.70", "O 5.69 9.37 12.70", "O 4.67 5.72 12.66", "O 7.06 7.44 12.66", "Ge 11.11 4.20 12.47", "Ge 6.47 0.85 12.47", "Ge 8.79 2.52 12.46", "Ge 2.83 5.87 12.45", "Ge 7.49 9.23 12.45", "O 6.99 5.02 11.53", "O 2.32 1.70 11.49", "O 11.61 8.41 11.49", "O 10.60 0.02 11.49", "O 9.35 6.72 11.44", "O 4.64 3.31 11.44", "O 5.15 7.56 10.74", "O 8.80 2.52 10.67", "O 11.12 4.20 10.67", "O 6.47 0.85 10.67", "O 2.81 5.86 10.66", "O 7.50 9.25 10.66"]}, "run_times": ["r²SCAN+rVV10 relaxation of the starting surface in our DFT code, with other functionals' single points (144 atoms): 1,311 s on 16 vCPUs (Intel Xeon).", "r²SCAN+rVV10 relaxations of a gas in our DFT code, with other functionals' single points, 4 runs (2 to 3 atoms): 143 to 1,851 s each on 8 vCPUs (AMD EPYC).", "relaxations with the treatment undone, on the learned potential PET-MAD-S (1.6): 108 s on 16 vCPUs (Intel Xeon 6975P-C).", "HSE06 single points in our DFT code, from r²SCAN+rVV10's states, 2 runs (144 to 145 atoms): 48 to 51 s each on one H100.", "basin hopping on the learned potentials PET-MAD-XS and PET-MAD-S (1.6), 2 runs (145 atoms): 1,829 to 1,922 s each on 16 vCPUs (AMD EPYC).", "r²SCAN+rVV10 relaxations of a coverage's candidates in our DFT code, with other functionals' single points (145 atoms): 1,318 s on 16 vCPUs (Intel Xeon 6975P-C).", "relaxations with a learned potential, and not DFT, 2 runs (145 atoms): 1 s each on one shared H100.", "a look for atoms to remove, on the learned potential PET-MAD-S (1.6): 1 s on 16 vCPUs (AMD EPYC 9755)."]}